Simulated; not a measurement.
{"formula": "Ni3IrGe2", "space_group": "Pmc2_1", "property": "orbital make-up of the electronic states", "method": {"name": "r²SCAN, with Löwdin's projections of the states", "program": "our DFT code", "known_error": "In our tests on 61 crystals, our DFT code and VASP agreed within 0.05 eV on a centre and 1 point on a share nine times in ten, but another choice of orbitals often changes a share by 10 to 60% of itself, and typically moves a centre by 0.1 eV, or by 0.3 for an early metal's d and 0.7 for a metal's p."}, "notes": ["Our DFT code projects the states on free atoms' orbitals, made orthogonal by Löwdin's method, and our own script averages over energy, so counts and shares are approximate.", "A shell's centre is the mean energy of the middle 80% of its filled states, over all its element's atoms, and its marks are the means around their 10% and 90% points. Its count includes its share of the bonds, so a formally empty shell has one too.", "Energies are from the Fermi level, and states are counted down to −12 eV, or −17 for Ge 4s and Ge 4p. A shell may have gaps between its marks, so its centre is a mean and needn't be a level. Weight in a distant band can pull a mark far out, and the centre too.", "Densities of states are of both spins, and are converged to about 5%, except beside narrow peaks and in dips. Those at the Fermi level are averaged over about 0.1 eV, so beside a steep edge they take in its tail.", "The rest of the states lies in shells that aren't named, such as most elements' outer s, or in no orbital, as between the atoms. Most metals' empty p shells aren't projected on, so their neighbours' counts and shares take in part of that weight.", "These states are calculated without spin–orbit coupling, which would split Ir 5d."], "values": {"filled_shells": {"Ni 3d": {"electrons_per_atom": 8.9, "centre_eV": -2.08, "lower_mark_eV": -4.0, "upper_mark_eV": -0.8}, "Ir 5d": {"electrons_per_atom": 8.1, "centre_eV": -3.43, "lower_mark_eV": -6.4, "upper_mark_eV": -0.9}, "Ge 4s": {"electrons_per_atom": 1.4, "centre_eV": -10.21, "lower_mark_eV": -11.9, "upper_mark_eV": -5.2}, "Ge 4p": {"electrons_per_atom": 3.0, "centre_eV": -4.92, "lower_mark_eV": -7.5, "upper_mark_eV": -2.1}}, "states_at_the_fermi_level_per_eV_per_atom": 0.3, "mean_states_per_eV_per_atom_in_ranges_from_the_fermi_level": {"−1.5 to 0 eV": 1.2, "−0.3 to 0 eV": 0.35, "0 to 0.3 eV": 0.27, "0 to 1.5 eV": 0.38}, "shares_at_the_fermi_level_percent": {"Ni 3d": 54, "Ir 5d": 23, "Ge 4p": 15, "Ge 4s": 2, "the rest": 5}, "states_at_the_fermi_level_per_eV_per_atom_of_its_element": {"Ni 3d": 0.32, "Ir 5d": 0.41, "Ge 4s": 0.02, "Ge 4p": 0.14}}, "structure": {"cell": {"a": 3.781, "b": 7.209, "c": 5.453}, "sites": [["Ni", "2a", 0, 0.0488, 0], ["Ni", "2a", 0, 0.3087, 0.3917], ["Ni", "2b", 0.5, 0.184, 0.7004], ["Ir", "2b", 0.5, 0.4439, 0.086], ["Ge", "2a", 0, 0.3585, 0.8151], ["Ge", "2b", 0.5, 0.1286, 0.2774]], "relaxed_in": "r²SCAN", "starting_structure": "a calculated one from the Alexandria database"}, "ground_state": {"method": "r²SCAN", "program": "our DFT code", "energy_above_hull_meV_per_atom": 32, "magnetic_order": "none"}, "notes_on_the_results": {"notes": ["Within 1.5 eV of the Fermi level the density of states, per eV and atom and averaged over about 0.1 eV, is highest (2.26) at −1.40 eV. Within 1.5 eV of the Fermi level it is lowest (0.27) at +0.20 eV."]}, "run_times": {"this_property": ["Our DFT code, r²SCAN single point with density of states (12 atoms, 315 k-points, 1,836-point k-mesh for the density of states): 59 s on 16 vCPUs (AMD EPYC)."]}}